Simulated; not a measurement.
{"formula": "Na2GeO2(OH)2·5H2O", "space_group": "P2_1", "property": "electric field gradients and quadrupole couplings", "method": {"name": "r²SCAN+rVV10", "program": "dft", "known_error": "In our tests on 74 crystals, 83 quadrupole couplings of various elements lay typically 10% from the measured ones, and within 25% four times in five, though small ones can be far off."}, "notes": ["The gradients are for atoms at rest. Vzz is the tensor's principal value of largest size. A coupling is the size of eQVzz/h, for the isotope's tabulated quadrupole moment Q (Stone, IAEA, INDC(NDS)-0833, 2021). A site's number counts its element's sites in the structure's order.", "Our tests had no ²H. Where water or a CH₃, NH₃ or NH₄ group turns, a measured coupling is an average, and can be far smaller.", "The remaining notes are on the crystal's structure and ground state.", "The gap in r²SCAN+rVV10 is typically 20 to 30% too narrow, by our tests."], "caution": "Some of these results are doubtful; see the notes after them.", "structure": {"cell": {"a": 6.306, "b": 5.918, "c": 11.297, "beta": 101.85}, "sites": [["Na", "2a", 0.0654, 0, 0.1162], ["Na", "2a", 0.4212, 0.0243, 0.3601], ["Ge", "2a", 0.2093, 0.0417, 0.6313], ["O", "2a", 0.0507, 0.8841, 0.918], ["O", "2a", 0.0497, 0.0781, 0.3173], ["O", "2a", 0.0699, 0.5061, 0.396], ["O", "2a", 0.2544, 0.6802, 0.2213], ["O", "2a", 0.2686, 0.3218, 0.5921], ["O", "2a", 0.2988, 0.3583, 0.9212], ["O", "2a", 0.3296, 0.8428, 0.5435], ["O", "2a", 0.3451, 0.0129, 0.7797], ["O", "2a", 0.4278, 0.1508, 0.1545], ["H", "2a", 0.0495, 0.2388, 0.3418], ["H", "2a", 0.0693, 0.5035, 0.6551], ["H", "2a", 0.0667, 0.4825, 0.1226], ["H", "2a", 0.165, 0.9135, 0.8723], ["H", "2a", 0.1865, 0.3787, 0.511], ["H", "2a", 0.2, 0.611, 0.2893], ["H", "2a", 0.2208, 0.7468, 0.492], ["H", "2a", 0.3157, 0.2286, 0.8674], ["H", "2a", 0.3392, 0.2959, 1.0029], ["H", "2a", 0.3981, 0.6138, 0.2202], ["H", "2a", 0.4751, 0.5443, 0.876], ["H", "2a", 0.4796, 0.7865, 0.8182]], "relaxed_in": "r²SCAN+rVV10", "starting_structure": "a guess, made by putting other elements into another crystal's structure, and relaxing or resizing it with learned potentials"}, "values": {"sites": {"Na1": {"Vzz_1e21_V_per_m2": -0.59, "asymmetry": 0.26, "Vzz_axis": "towards a neighbouring O", "isotope": "23Na", "quadrupole_coupling_size_MHz": 1.48, "highest_NQR_line_MHz": 0.747}, "Na2": {"Vzz_1e21_V_per_m2": -1.22, "asymmetry": 0.84, "Vzz_axis": "towards a neighbouring O", "isotope": "23Na", "quadrupole_coupling_size_MHz": 3.06, "highest_NQR_line_MHz": 1.7}, "Ge": {"Vzz_1e21_V_per_m2": -7.4, "asymmetry": 0.41, "isotope": "73Ge", "quadrupole_coupling_size_MHz": 35.1, "highest_NQR_line_MHz": 5.76}, "O1": {"Vzz_1e21_V_per_m2": -13.5, "asymmetry": 0.81, "isotope": "17O", "quadrupole_coupling_size_MHz": 8.38, "highest_NQR_line_MHz": 2.28}, "O2": {"Vzz_1e21_V_per_m2": -13.2, "asymmetry": 0.9, "isotope": "17O", "quadrupole_coupling_size_MHz": 8.18, "highest_NQR_line_MHz": 2.2}, "O3": {"Vzz_1e21_V_per_m2": 8.73, "asymmetry": 0.07, "isotope": "17O", "quadrupole_coupling_size_MHz": 5.4, "highest_NQR_line_MHz": 1.62}, "O4": {"Vzz_1e21_V_per_m2": -11.4, "asymmetry": 0.98, "isotope": "17O", "quadrupole_coupling_size_MHz": 7.04, "highest_NQR_line_MHz": 1.87}, "O5": {"Vzz_1e21_V_per_m2": 9.65, "asymmetry": 0.83, "isotope": "17O", "quadrupole_coupling_size_MHz": 5.97, "highest_NQR_line_MHz": 1.63}, "O6": {"Vzz_1e21_V_per_m2": -12.2, "asymmetry": 0.89, "isotope": "17O", "quadrupole_coupling_size_MHz": 7.53, "highest_NQR_line_MHz": 2.03}, "O7": {"Vzz_1e21_V_per_m2": 11.4, "asymmetry": 0.92, "isotope": "17O", "quadrupole_coupling_size_MHz": 7.08, "highest_NQR_line_MHz": 1.9}, "O8": {"Vzz_1e21_V_per_m2": 8.84, "asymmetry": 0.08, "isotope": "17O", "quadrupole_coupling_size_MHz": 5.47, "highest_NQR_line_MHz": 1.64}, "O9": {"Vzz_1e21_V_per_m2": -10.6, "asymmetry": 0.97, "isotope": "17O", "quadrupole_coupling_size_MHz": 6.56, "highest_NQR_line_MHz": 1.74}, "H1": {"Vzz_1e21_V_per_m2": 2.98, "asymmetry": 0.15, "isotope": "2H", "quadrupole_coupling_size_MHz": 0.206, "highest_NQR_line_MHz": 0.162}, "H2": {"Vzz_1e21_V_per_m2": 3.69, "asymmetry": 0.12, "isotope": "2H", "quadrupole_coupling_size_MHz": 0.255, "highest_NQR_line_MHz": 0.199}, "H3": {"Vzz_1e21_V_per_m2": 3.52, "asymmetry": 0.13, "isotope": "2H", "quadrupole_coupling_size_MHz": 0.243, "highest_NQR_line_MHz": 0.19}, "H4": {"Vzz_1e21_V_per_m2": 3.3, "asymmetry": 0.13, "isotope": "2H", "quadrupole_coupling_size_MHz": 0.228, "highest_NQR_line_MHz": 0.178}, "H5": {"Vzz_1e21_V_per_m2": 2.32, "asymmetry": 0.09, "isotope": "2H", "quadrupole_coupling_size_MHz": 0.16, "highest_NQR_line_MHz": 0.124}, "H6": {"Vzz_1e21_V_per_m2": 2.97, "asymmetry": 0.1, "isotope": "2H", "quadrupole_coupling_size_MHz": 0.205, "highest_NQR_line_MHz": 0.159}, "H7": {"Vzz_1e21_V_per_m2": 3.44, "asymmetry": 0.08, "isotope": "2H", "quadrupole_coupling_size_MHz": 0.237, "highest_NQR_line_MHz": 0.183}, "H8": {"Vzz_1e21_V_per_m2": 2.74, "asymmetry": 0.14, "isotope": "2H", "quadrupole_coupling_size_MHz": 0.189, "highest_NQR_line_MHz": 0.149}, "H9": {"Vzz_1e21_V_per_m2": 3.6, "asymmetry": 0.1, "isotope": "2H", "quadrupole_coupling_size_MHz": 0.249, "highest_NQR_line_MHz": 0.193}, "H10": {"Vzz_1e21_V_per_m2": 3.03, "asymmetry": 0.11, "isotope": "2H", "quadrupole_coupling_size_MHz": 0.209, "highest_NQR_line_MHz": 0.163}, "H11": {"Vzz_1e21_V_per_m2": 3.07, "asymmetry": 0.1, "isotope": "2H", "quadrupole_coupling_size_MHz": 0.212, "highest_NQR_line_MHz": 0.164}, "H12": {"Vzz_1e21_V_per_m2": 2.56, "asymmetry": 0.12, "isotope": "2H", "quadrupole_coupling_size_MHz": 0.177, "highest_NQR_line_MHz": 0.138}}}, "ground_state": {"method": "r²SCAN+rVV10", "program": "dft", "energy_above_hull_meV_per_atom": 0, "magnetic_order": "none"}, "notes_on_the_results": {"notes": ["Where the asymmetry is near 1, Vzz's sign and axis say little."]}, "run_times": {"this_property": ["r²SCAN+rVV10 single point with electric field gradients (48 atoms, 96 k-points): 37 s on 16 vCPUs (Intel Xeon)."]}}